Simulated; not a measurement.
{"formula": "Ba3B6O11F2", "space_group": "P2_1", "property": "surface energy and band edges", "of": {"face": "(1 0 0)", "termination": "O, with 2 Ba at 0.21 Å beneath it as cut"}, "method": {"name": "r²SCAN on a slab, with HSE06 for the band edges that are marked so", "program": "dft", "known_error": "In our tests on ten faces, ionisation energies were on average 0.4 eV off in HSE06 and 0.8 in r²SCAN, and up to 1.1 and 1.7 too low (MgO), and seven faces' affinities 0.3 and 0.4 eV off on average, and up to 0.9 and 1.2; the surface energy is untested."}, "notes": ["The band edges are the crystal's own, and leave out the face's states in the gap.", "The slab is bare and stoichiometric. A learned potential (PET-OMat) chose its cut and starting positions, from which r²SCAN relaxed it, with its middle held. A reconstruction may have been missed.", "The remaining notes are on the crystal's structure and ground state.", "The gap in r²SCAN is typically 20 to 30% too narrow, by our tests."], "caution": "Some of these results are doubtful; see the notes after them.", "structure": {"cell": {"a": 6.571, "b": 8.521, "c": 9.696, "beta": 101.27}, "sites": [["Ba", "2a", 0.0054, 0, 0.2398], ["Ba", "2a", 0.4363, 0.1537, 0.9649], ["Ba", "2a", 0.4383, 0.6465, 0.4578], ["B", "2a", 0.0052, 0.3202, 0.4524], ["B", "2a", 0.0791, 0.6274, 0.1358], ["B", "2a", 0.0821, 0.8528, 0.9338], ["B", "2a", 0.0916, 0.0959, 0.6349], ["B", "2a", 0.289, 0.3818, 0.2026], ["B", "2a", 0.3091, 0.8596, 0.7335], ["O", "2a", 0.0067, 0.6761, 0.2648], ["O", "2a", 0.0538, 0.4765, 0.4483], ["O", "2a", 0.0578, 0.022, 0.9584], ["O", "2a", 0.1164, 0.2917, 0.1582], ["O", "2a", 0.1214, 0.773, 0.0692], ["O", "2a", 0.1415, 0.2207, 0.535], ["O", "2a", 0.1765, 0.7612, 0.6237], ["O", "2a", 0.2618, 0.8214, 0.8687], ["O", "2a", 0.2841, 0.5414, 0.1864], ["O", "2a", 0.2876, 0.0241, 0.6958], ["O", "2a", 0.4704, 0.307, 0.2637], ["F", "2a", 0.3583, 0.4359, 0.8874], ["F", "2a", 0.3675, 0.933, 0.3863]], "relaxed_in": "r²SCAN", "starting_structure": "a measured one from the Crystallography Open Database", "slab": {"atoms": 132, "thickness_A": 19.3, "surface_cell": {"a": 8.52, "b": 9.7, "gamma": 90.0}}}, "values": {"surface_energy_J_per_m2": 0.9, "ionisation_energy_eV": 5.08, "electron_affinity_eV": -0.85, "ionisation_energy_hse06_eV": 5.91, "electron_affinity_hse06_eV": -1.16, "filled_surface_states_above_valence_top_eV": 0.27, "tensile_surface_stress_averaged_over_directions_N_per_m": 0.0, "outer_atoms_move_out_from_slab_middle_A": {"O": 0.07}}, "ground_state": {"method": "r²SCAN", "program": "dft", "energy_above_hull_meV_per_atom": 0, "magnetic_order": "none"}, "notes_on_the_results": {"notes": ["The slab's lowest empty level lies 1.2 eV below the crystal's conduction band. It isn't counted as a state of the face, since it is bound by under 0.7 eV, if at all, and so probably spreads into the vacuum.", "The cut breaks 12.1 Ba–O (2.71 to 2.98 Å), 4.8 Ba–F (2.54 to 2.56 Å) and 2.4 B–O (1.51 Å) bonds per nm², besides 2.4 Ba–O (3.16 Å) contacts, for the two new faces together.", "Another cut of this face, which the learned potential puts about as low or lower, wasn't calculated to the end or failed a check."]}, "run_times": {"this_property": ["The learned potential PET-OMat, first guess at the structure, which DFT may not use (44 atoms): 15 s on 4 vCPUs (AMD EPYC).", "The learned potential PET-OMat, screening and relaxations of candidate slabs, 5 runs: from 3.0 min (at most 128 atoms, 1 face) to 11 min (at most 200 atoms, 8 faces) on 16 vCPUs, summing to 35 min.", "r²SCAN single point, 21 runs: from 10 s (44 atoms, 32 k-points) to 8.4 min (132 atoms, 45 k-points, cell with vacuum) on 16 vCPUs, summing to 27 min.", "r²SCAN relaxation in a fixed cell, 8 runs (cell with vacuum): from 43 s (88 atoms, 4 k-points, 8 steps) to 94 s (132 atoms, 6 k-points, 7 steps) on 16 vCPUs (AMD EPYC), summing to 8.9 min.", "r²SCAN single point with band energies, 4 runs (132 atoms, cell with vacuum): from 2.9 min to 3.7 min (both of those: 6 k-points, bands at 17 k-points) on 16 vCPUs (AMD EPYC), summing to 13 min.", "r²SCAN single point with band energies, 2 runs (44 atoms, bands at 1 k-point): 31 s (12 k-points) and 38 s (16 k-points) on 4 vCPUs (AMD EPYC).", "HSE06 single point with band energies (44 atoms, 12 k-points, bands at 1 k-point): 52 s on 16 vCPUs (AMD EPYC).", "HSE06 single point, 3 runs (88 atoms, 4 k-points, cell with vacuum): 80 s to 1.9 min each on 16 vCPUs (AMD EPYC), summing to 5.0 min.", "Together these used 24 vCPU-hours.", "These runs were for 6 cuts of its faces together."]}}